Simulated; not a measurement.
{"formula": "Lu(CH3ON)2(HCO2)3", "space_group": "C2", "property": "Raman spectrum", "method": {"name": "harmonic modes at Γ, from force constants, Born charges and Raman tensors by perturbation theory in r²SCAN, with Placzek's formula for a powder's areas at 532 nm and 300 K, off resonance", "program": "The DFT code, with our own scripts for the modes, their symmetries and their areas", "known_error": "In our tests on 40 insulators, half of 110 measured Raman lines were met within 1.4%, and nine in ten within 7%; the line of largest area was the one that is measured strongest in 8 of 10 crystals (whose spectra we took from memory), and no efficiency was set against a measured one."}, "notes": ["Strongest means of largest area. Widths aren't calculated, and a narrow line may stand taller.", "Only a few kinds of bond are examined in naming a mode's motion, so it may also stretch others.", "Stability away from Γ wasn't calculated.", "The remaining notes are on the crystal's structure and ground state.", "Another structure of this formula may hold other molecules, as an isomer does, and then isn't a form of the same compound.", "The gap in r²SCAN is typically 20 to 30% too narrow, by our tests."], "caution": "Some of these results are doubtful; see the notes after them.", "structure": {"cell": {"a": 11.142, "b": 7.02, "c": 6.472, "beta": 108.87}, "sites": [["N", "4c", 0.151, 0, 0.9665], ["H", "2a", 0, 0.3938, 0], ["H", "4c", 0.0089, 0.0236, 0.6787], ["H", "4c", 0.1245, 0.8623, 0.9706], ["H", "4c", 0.1867, 0.8456, 0.3822], ["H", "4c", 0.2208, 0.0586, 0.094], ["Lu", "2b", 0, 0.4818, 0.5], ["C", "2a", 0, 0.5492, 0], ["C", "4c", 0.0873, 0.1008, 0.7954], ["C", "4c", 0.2378, 0.7782, 0.5399], ["O", "4c", 0.0037, 0.6335, 0.83], ["O", "4c", 0.111, 0.2695, 0.7627], ["O", "4c", 0.1478, 0.3156, 0.3708], ["O", "4c", 0.1743, 0.6672, 0.6187]], "relaxed_in": "r²SCAN", "starting_structure": "a measured one from the Crystallography Open Database"}, "values": {"lines_allowed_by_symmetry": 72, "strongest_line_cm-1": 77, "strongest_line_percent_of_area": 8, "strongest_line_efficiency_1e-9_per_cm_per_sr": 50, "total_efficiency_1e-9_per_cm_per_sr": 620, "lines": [{"frequency_cm-1": 77, "symmetry": "B", "area_percent_of_strongest": 100, "kinetic_energy_and_motion": "N 46%, C 19%"}, {"frequency_cm-1": 97, "symmetry": "A", "area_percent_of_strongest": 18, "kinetic_energy_and_motion": "O 76%, C 18%"}, {"frequency_cm-1": 103, "symmetry": "B", "area_percent_of_strongest": 9, "kinetic_energy_and_motion": "O 55%, N 18%"}, {"frequency_cm-1": 108, "symmetry": "A", "area_percent_of_strongest": 35, "kinetic_energy_and_motion": "C 32%, O 31%, H 20%"}, {"frequency_cm-1": 120, "symmetry": "B", "area_percent_of_strongest": 12, "kinetic_energy_and_motion": "N 40%, O 20%"}, {"frequency_cm-1": 123, "symmetry": "B", "area_percent_of_strongest": 54, "kinetic_energy_and_motion": "O 69%, C 17%"}, {"frequency_cm-1": 124, "symmetry": "A", "area_percent_of_strongest": 64, "kinetic_energy_and_motion": "N 49%, O 19%, C 19%; shifts CH₃ON groups"}, {"frequency_cm-1": 131, "symmetry": "A", "area_percent_of_strongest": 32, "kinetic_energy_and_motion": "C 32%, O 27%, H 22%"}, {"frequency_cm-1": 143, "symmetry": "B", "area_percent_of_strongest": 59, "kinetic_energy_and_motion": "C 34%, O 31%, H 19%"}, {"frequency_cm-1": 147, "symmetry": "A", "area_percent_of_strongest": 82, "kinetic_energy_and_motion": "O 35%, N 33%"}, {"frequency_cm-1": 157, "symmetry": "A", "area_percent_of_strongest": 7, "kinetic_energy_and_motion": "O 79%; turns HCO₂ groups"}, {"frequency_cm-1": 160, "symmetry": "B", "area_percent_of_strongest": 28, "kinetic_energy_and_motion": "C 42%, O 26%, H 20%"}, {"frequency_cm-1": 172, "symmetry": "B", "area_percent_of_strongest": 10, "kinetic_energy_and_motion": "O 56%, Lu 23%"}, {"frequency_cm-1": 174, "symmetry": "A", "area_percent_of_strongest": 30, "kinetic_energy_and_motion": "O 50%, Lu 21%, C 18%"}, {"frequency_cm-1": 180, "symmetry": "B", "area_percent_of_strongest": 7, "kinetic_energy_and_motion": "O 42%, C 19%, H 18%"}, {"frequency_cm-1": 189, "symmetry": "A", "area_percent_of_strongest": 10, "kinetic_energy_and_motion": "O 52%"}, {"frequency_cm-1": 193, "symmetry": "B", "area_percent_of_strongest": 10, "kinetic_energy_and_motion": "O 43%, H 30%, C 22%"}, {"frequency_cm-1": 210, "symmetry": "B", "area_percent_of_strongest": 12, "kinetic_energy_and_motion": "O 56%, N 15%"}, {"frequency_cm-1": 212, "symmetry": "B", "area_percent_of_strongest": 6, "kinetic_energy_and_motion": "C 32%, O 32%, H 27%"}, {"frequency_cm-1": 219, "symmetry": "A", "area_percent_of_strongest": 4, "kinetic_energy_and_motion": "O 86%; turns HCO₂ groups"}, {"frequency_cm-1": 226, "symmetry": "A", "area_percent_of_strongest": 21, "kinetic_energy_and_motion": "C 40%, H 31%, O 20%; turns CH₃ON groups"}, {"frequency_cm-1": 230, "symmetry": "B", "area_percent_of_strongest": 12, "kinetic_energy_and_motion": "O 67%"}, {"frequency_cm-1": 243, "symmetry": "A", "area_percent_of_strongest": 11, "kinetic_energy_and_motion": "O 54%, C 19%, N 16%"}, {"frequency_cm-1": 252, "symmetry": "B", "area_percent_of_strongest": 6, "kinetic_energy_and_motion": "O 71%, C 17%"}, {"frequency_cm-1": 260, "symmetry": "B", "area_percent_of_strongest": 4, "kinetic_energy_and_motion": "O 83%"}, {"frequency_cm-1": 262, "symmetry": "A", "area_percent_of_strongest": 8, "kinetic_energy_and_motion": "O 83%"}, {"frequency_cm-1": 267, "symmetry": "A", "area_percent_of_strongest": 5, "kinetic_energy_and_motion": "O 69%"}, {"frequency_cm-1": 282, "symmetry": "B", "area_percent_of_strongest": 4, "kinetic_energy_and_motion": "O 75%, C 17%; turns HCO₂ groups"}, {"frequency_cm-1": 289, "symmetry": "A", "area_percent_of_strongest": 18, "kinetic_energy_and_motion": "O 86%"}, {"frequency_cm-1": 293, "symmetry": "B", "area_percent_of_strongest": 9, "kinetic_energy_and_motion": "O 87%; stretches Lu–O"}, {"frequency_cm-1": 633, "symmetry": "B", "area_percent_of_strongest": 4, "kinetic_energy_and_motion": "H 44%, O 29%, C 16%; bends CH₃ON groups"}, {"frequency_cm-1": 634, "symmetry": "B", "area_percent_of_strongest": 3, "kinetic_energy_and_motion": "H 68%; bends CH₃ON groups"}, {"frequency_cm-1": 634, "symmetry": "A", "area_percent_of_strongest": 6, "kinetic_energy_and_motion": "O 37%, H 29%, C 21%; bends CH₃ON groups"}, {"frequency_cm-1": 683, "symmetry": "A", "area_percent_of_strongest": 7, "kinetic_energy_and_motion": "H 84%; bends CH₃ON groups"}, {"frequency_cm-1": 769, "symmetry": "A", "area_percent_of_strongest": 7, "kinetic_energy_and_motion": "O 48%, H 30%, C 21%; bends HCO₂ groups"}, {"frequency_cm-1": 784, "symmetry": "B", "area_percent_of_strongest": 2, "kinetic_energy_and_motion": "O 43%, H 36%, C 20%; bends HCO₂ groups"}, {"frequency_cm-1": 798, "symmetry": "A", "area_percent_of_strongest": "<1", "kinetic_energy_and_motion": "O 72%, C 23%; bends HCO₂ groups"}, {"frequency_cm-1": 831, "symmetry": "B", "area_percent_of_strongest": 1, "kinetic_energy_and_motion": "H 49%, O 32%, C 17%; bends CH₃ON groups"}, {"frequency_cm-1": 835, "symmetry": "A", "area_percent_of_strongest": "<1", "kinetic_energy_and_motion": "H 53%, O 29%, C 16%; bends CH₃ON groups"}, {"frequency_cm-1": 1049, "symmetry": "B", "area_percent_of_strongest": "<1", "kinetic_energy_and_motion": "H 69%, C 28%; bends CH₃ON groups"}, {"frequency_cm-1": 1056, "symmetry": "B", "area_percent_of_strongest": 2, "kinetic_energy_and_motion": "H 54%, C 39%; bends HCO₂ groups"}, {"frequency_cm-1": 1059, "symmetry": "A", "area_percent_of_strongest": 1, "kinetic_energy_and_motion": "H 68%, C 29%; bends CH₃ON groups"}, {"frequency_cm-1": 1066, "symmetry": "B", "area_percent_of_strongest": 2, "kinetic_energy_and_motion": "H 56%, C 38%; bends HCO₂ groups"}, {"frequency_cm-1": 1067, "symmetry": "A", "area_percent_of_strongest": 2, "kinetic_energy_and_motion": "H 58%, C 36%; bends HCO₂ groups"}, {"frequency_cm-1": 1141, "symmetry": "B", "area_percent_of_strongest": 9, "kinetic_energy_and_motion": "H 60%, N 24%, O 16%; bends CH₃ON groups"}, {"frequency_cm-1": 1148, "symmetry": "A", "area_percent_of_strongest": 11, "kinetic_energy_and_motion": "H 60%, N 23%, O 16%; bends CH₃ON groups"}, {"frequency_cm-1": 1370, "symmetry": "A", "area_percent_of_strongest": 15, "kinetic_energy_and_motion": "O 44%, C 33%, H 22%; stretches C–O"}, {"frequency_cm-1": 1371, "symmetry": "B", "area_percent_of_strongest": 14, "kinetic_energy_and_motion": "H 43%, C 32%, N 22%"}, {"frequency_cm-1": 1380, "symmetry": "A", "area_percent_of_strongest": 23, "kinetic_energy_and_motion": "O 44%, C 34%, H 20%; stretches C–O symmetrically"}, {"frequency_cm-1": 1385, "symmetry": "B", "area_percent_of_strongest": 9, "kinetic_energy_and_motion": "H 39%, O 36%, C 24%; stretches C–O"}, {"frequency_cm-1": 1390, "symmetry": "B", "area_percent_of_strongest": 12, "kinetic_energy_and_motion": "H 56%, O 28%, C 16%"}, {"frequency_cm-1": 1390, "symmetry": "A", "area_percent_of_strongest": 36, "kinetic_energy_and_motion": "H 40%, C 33%"}, {"frequency_cm-1": 1394, "symmetry": "A", "area_percent_of_strongest": 40, "kinetic_energy_and_motion": "H 44%, O 27%, C 23%"}, {"frequency_cm-1": 1400, "symmetry": "B", "area_percent_of_strongest": 10, "kinetic_energy_and_motion": "H 63%, O 22%"}, {"frequency_cm-1": 1411, "symmetry": "A", "area_percent_of_strongest": 14, "kinetic_energy_and_motion": "H 77%, O 15%; bends CH₃ON groups"}, {"frequency_cm-1": 1422, "symmetry": "B", "area_percent_of_strongest": 5, "kinetic_energy_and_motion": "H 82%; bends HCO₂ groups"}, {"frequency_cm-1": 1562, "symmetry": "B", "area_percent_of_strongest": 2, "kinetic_energy_and_motion": "C 49%, H 32%, O 16%; stretches C–O antisymmetrically"}, {"frequency_cm-1": 1600, "symmetry": "A", "area_percent_of_strongest": 3, "kinetic_energy_and_motion": "C 56%, H 23%, O 21%; stretches C–O antisymmetrically"}, {"frequency_cm-1": 1612, "symmetry": "A", "area_percent_of_strongest": 6, "kinetic_energy_and_motion": "H 61%, C 20%; bends CH₃ON groups"}, {"frequency_cm-1": 1616, "symmetry": "B", "area_percent_of_strongest": "<1", "kinetic_energy_and_motion": "C 50%, H 31%, O 18%; stretches C–O antisymmetrically"}, {"frequency_cm-1": 1625, "symmetry": "B", "area_percent_of_strongest": "<1", "kinetic_energy_and_motion": "C 54%, H 23%, O 21%; stretches C–O antisymmetrically"}, {"frequency_cm-1": 1708, "symmetry": "A", "area_percent_of_strongest": 3, "kinetic_energy_and_motion": "C 61%; stretches C–O"}, {"frequency_cm-1": 1728, "symmetry": "B", "area_percent_of_strongest": 3, "kinetic_energy_and_motion": "C 53%, H 22%"}, {"frequency_cm-1": 2982, "symmetry": "A", "area_percent_of_strongest": 74, "kinetic_energy_and_motion": "H 93%; stretches C–H"}, {"frequency_cm-1": 2984, "symmetry": "B", "area_percent_of_strongest": 19, "kinetic_energy_and_motion": "H 92%; stretches C–H"}, {"frequency_cm-1": 3045, "symmetry": "B", "area_percent_of_strongest": 24, "kinetic_energy_and_motion": "H 92%; stretches C–H"}, {"frequency_cm-1": 3050, "symmetry": "A", "area_percent_of_strongest": 47, "kinetic_energy_and_motion": "H 92%; stretches C–H"}, {"frequency_cm-1": 3118, "symmetry": "A", "area_percent_of_strongest": 20, "kinetic_energy_and_motion": "H 92%; stretches C–H"}, {"frequency_cm-1": 3370, "symmetry": "B", "area_percent_of_strongest": 15, "kinetic_energy_and_motion": "H 95%; stretches N–H symmetrically"}, {"frequency_cm-1": 3372, "symmetry": "A", "area_percent_of_strongest": 66, "kinetic_energy_and_motion": "H 95%; stretches N–H"}, {"frequency_cm-1": 3539, "symmetry": "B", "area_percent_of_strongest": 13, "kinetic_energy_and_motion": "H 91%; stretches N–H antisymmetrically"}, {"frequency_cm-1": 3543, "symmetry": "A", "area_percent_of_strongest": 29, "kinetic_energy_and_motion": "H 91%; stretches N–H antisymmetrically"}], "optical_modes_by_where_symmetry_allows_them": {"Raman and infrared": "35A + 37B"}, "mean_electronic_permittivity": 2.59}, "ground_state": {"method": "r²SCAN", "program": "dft", "energy_above_hull_meV_per_atom": 119, "magnetic_order": "none"}, "notes_on_the_results": {"notes": ["The line at 147 cm⁻¹ is 82% as strong as the strongest, so a small error could make them change places.", "For the three strongest lines, the sites with at least 15% of the kinetic energy are: N (46%) and C2 (16%) in the B line at 77 cm⁻¹; N (33%) and O3 (18%) in the A line at 147 cm⁻¹; H4 (93%) in the A line at 2982 cm⁻¹. An element's sites are numbered in the structure's order.", "Polar modes are given at their transverse frequencies, with only the Raman area that is scattered within about 15 cm⁻¹ of those. Their longitudinal and oblique waves scatter at other frequencies, up to 3555 cm⁻¹, and are left out of the lines, the total and the shares.", "The remaining notes are on the crystal's structure and ground state.", "Another structure of this formula, a measured one (COD 4512642) in space group C222_1, lies 7 meV per atom below the crystal."]}, "run_times": {"this_property": ["r²SCAN DFPT Γ-point phonons, permittivity and Born charges with their ground state (25 atoms, 48 k-points, further k-points of its own for the field's response): 75 s on 16 vCPUs (Intel Xeon).", "r²SCAN DFPT Raman tensors and χ⁽²⁾ with their ground state (25 atoms, 3×3×3 k-mesh, further k-points of its own for the field's response): 32 s on 16 vCPUs (Intel Xeon).", "Together these used 29 vCPU-minutes."]}}